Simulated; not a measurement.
{"series": "Knocking Mo, kicked with any ligands of its own, off bare Mo(100), along the normal, after a modification (1 in the cell, or 1.3 per nm²)", "what_changes": "the modifier, and with it the site", "about": "These values are gathered from the members' own records, and the series may have further members that aren't given here. A pair of members is compared in the methods that have both. The methods disagree on it if two put it in opposite orders, each by more than any stated margin, and it's otherwise too close to tell if one is within that margin. Signs are counted likewise. A percentage is null where the mean size is within the margin. Agreement between methods doesn't show that they're right.", "quantities": [{"quantity": "the least kick that takes it off, in eV", "methods_and_checks": ["Molecular dynamics in r²SCAN in VASP, on few k-points, with each threshold found to within 3%. Where surfaces are compared, each has one site, chosen for its few bonds to the host, and beside a foreign atom if any is. It needn't be the easiest site. A group's atoms all get the same velocity, and the threshold for a recoil of just one of them could be quite different. A sample was searched again in other functionals. Three thresholds in r²SCAN were checked against electron-beam damage. A threshold's largest part is the energy to free an atom, which was checked by 24 elements' cohesive energies, without zero-point or spin–orbit terms. In r²SCAN those are a mean of 0.36 eV (6%) off, and the differences between elements 0.51 eV (25%), of which 94% have the right sign. The three thresholds meet the marks that were set beforehand, but those differences miss theirs, of 20%, so a comparison between elemental solids is rough."], "members": [{"member": "added N: Mo from atom 48, with 10 bonds to Mo and N", "note": "Its own record lists doubts.", "r²SCAN": 6.62}, {"member": "added S: Mo from atom 53, with 10 bonds to Mo and S", "note": "It probably has to squeeze past another atom. Its own record lists doubts.", "r²SCAN": 7.29}]}, {"quantity": "the frozen removal energy, in eV", "methods_and_checks": ["In VASP, on few k-points. The energy to take the kicked atoms far away with every atom frozen, theirs and the slab's, as single points on the r²SCAN structure. The slab and the free atoms are each neutral, and each the lowest that a few starting spins led to. The other methods start from r²SCAN's electronic states, and only rVV10 has long-range dispersion. Nothing relaxes, so it's more than a desorption energy. It can't be measured."], "members": [{"member": "added N: Mo from atom 48, with 10 bonds to Mo and N", "note": "Its own record lists doubts.", "r²SCAN": 6.51, "r²SCAN+rVV10": 6.9, "PBEsol": 8.17, "RPBE": 6.3}, {"member": "added S: Mo from atom 53, with 10 bonds to Mo and S", "note": "Its own record lists doubts.", "r²SCAN": 6.6, "r²SCAN+rVV10": 6.99, "PBEsol": 8.27, "RPBE": 6.42}], "agreement": {"margin": 0.1, "all methods": {"on_each_member's_sign": {"agree": 2, "disagree": 0}, "on_each_pair's_order": {"agree": 0, "disagree": 0, "too_close_to_tell": 1}}, "r²SCAN+rVV10 against r²SCAN": {"on_each_member's_sign": {"agree": 2, "disagree": 0}, "on_each_pair's_order": {"agree": 0, "disagree": 0, "too_close_to_tell": 1}, "mean_difference": 0.39, "mean_absolute_difference_as_percent_of_the_mean_size": 5.9, "mean_absolute_difference_in_changes_between_members_as_percent_of_their_mean_size": null}, "PBEsol against r²SCAN": {"on_each_member's_sign": {"agree": 2, "disagree": 0}, "on_each_pair's_order": {"agree": 0, "disagree": 0, "too_close_to_tell": 1}, "mean_difference": 1.67, "mean_absolute_difference_as_percent_of_the_mean_size": 25.4, "mean_absolute_difference_in_changes_between_members_as_percent_of_their_mean_size": null}, "RPBE against r²SCAN": {"on_each_member's_sign": {"agree": 2, "disagree": 0}, "on_each_pair's_order": {"agree": 0, "disagree": 0, "too_close_to_tell": 1}, "mean_difference": -0.195, "mean_absolute_difference_as_percent_of_the_mean_size": 3.0, "mean_absolute_difference_in_changes_between_members_as_percent_of_their_mean_size": null}}}]}